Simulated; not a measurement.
{"title": "Selective deposition: binding and first reactions of benzotriazole on bare Ru(0001)", "notation": "A star marks what is bound to the surface.", "series": [{"series": "Selective deposition: benzotriazole on each surface", "what_changes": "the surface"}, {"series": "Selective deposition: each inhibitor on bare Ru(0001)", "what_changes": "the inhibitor"}], "method": {"slab": "The slab was cut from the bulk crystal, with 4 atomic layers. The lowest 2 are held at the bulk's places. For this record DFT relaxed all but the 32 held atoms of the slab's 64 (Ru₆₄), in a periodic cell of 10.79 by 10.79 Å at 120° (1.01 nm²) that is 27.5 Å high.", "dft": "Plane-wave PAW DFT, with a cutoff of 510 eV (around which the plane waves fade out), a 3×3 mesh of k-points shifted from Γ by 0.5 and 0.5 of a step, Gaussian smearing of 0.2 eV and a dipole correction. Each gas is one molecule in a box, at the same cutoff. Structures were converged on r²SCAN+rVV10's own forces, to 0.03 eV/Å unless a doubt says otherwise, by our optimiser, in which a learned potential only chooses the next point. Each energy is then a single point with a search for lower electronic states, magnetic ones included. The values in optB88-vdW, rev-vdW-DF2 and RPBE are such single points on r²SCAN+rVV10's structures, and not those methods' own minima or saddles. RPBE has no dispersion term, so can put a state that dispersion binds, as it does a large adsorbed molecule, far too high.", "search_for_poses": "Poses of the whole molecule were proposed by the learned potential PET-MAD-S 1.6.0 and another learned potential, from 240 starts and by brief heating. DFT relaxed 6 of the lowest. The bound state is the lowest that stayed whole, of those and of the reactions' own starts, and a lower one may exist.", "search_for_reactions": "The sorts of reaction were chosen by rule, from the molecule's groups and the face's sites. Each was searched with the potential PET-MAD (PET-MAD-S 1.6, learned from r²SCAN without spin), with D3(BJ) added, from many docked starts at a few sites of each kind and from the lowest poses, by climbing from half-made bonds and by driving them. DFT followed the likeliest paths of the likeliest sorts, going by their tops and by how firmly their products are held. A product is its own path's, and a lower one may lie at another site. A saddle has a negative curvature in DFT, and was followed down on both sides. No barrier was searched for between the gas, the bound state and a path's own start. A lower path, or another reaction altogether, may exist.", "warnings": "The optimiser's points go through the program's interface for dynamics, which can warn of a trajectory's energy whenever the search jumps to an unrelated structure. A real change of electronic state at a given structure shows against its single point, and is then listed as a doubt.", "states": "All of these are r²SCAN+rVV10's, unless a key names another method. An atom's number is its place in the cell, and a bonded neighbour is any atom within about 1.3 times the sum of the covalent radii, which at a saddle can be a mere contact. Energies count from the surface before the step, with any arriving gas far away. An imaginary wavenumber is from DFT's curvature along a direction that the optimiser's model gave, so its size is a lower limit. Where a molecule has no bound empty level, its LUMO is a state of its box. A d band's centre is taken from 10 eV below the Fermi level to 5 eV above. The dipole is the whole cell's, and is positive where its positive end is on top. Lists of vibrations hold the other atoms still, and so can give a smaller imaginary one. Positions are those of the molecule and the atoms that hold it, with the vacuum along +z."}, "known_errors": ["This method's transition states missed our check against measurements: r²SCAN+rVV10 put 18 of 19, mostly of small molecules on silicon and metals, lower against the gas than experiments do, and was off by 0.38 eV on average (76% of their mean size, or 3.7 decades in a rate at 250 °C), and rev-vdW-DF2 by 0.30 eV (59%). A second check judged r²SCAN+rVV10's mean errors by pass marks that we fixed beforehand. Its measurements are mostly of small molecules, and its desorptions mostly of weakly bound ones, near 200 K. The 55 free-energy barriers to desorption from metals were 22% off, mostly too high, which passes, but is no better than guessing one value for all (rev-vdW-DF2 was 30% off, mostly too low, and misses). Without Au and Ag r²SCAN+rVV10's error is 32%, which would miss. The 31 on bare oxides and graphite were 18% off, which passes (rev-vdW-DF2 was 29% off, and misses). The 20 prefactors of desorption were 1.5 decades off, mostly too high, which only just passes, but is no better than guessing one value for all. The 16 free-energy barriers to a first reaction on metals were 26% off, mostly too low, which misses (rev-vdW-DF2 was 26% off, mostly too low, and misses). The 14 free-energy barriers to a layer's decomposition on metals were 51% off, mostly too high, which misses, and is no better than guessing one value for all (rev-vdW-DF2 was 50% off, and misses). The worst was four times too high, in a perfect layer that left its fragments no free site, and 3 more layers gave no value. The 10 chances that a precursor reacts at a collision were 4.2 decades off, too high in 8, which misses, and is no better than guessing one value for all (rev-vdW-DF2 was 4.0 decades off, too high in 8, and misses). About half of those references are our estimates from the dose that saturates a face, whereas the calculation is for its best site. The 12 chances that H₂ or CH₄ reacts at a collision with a metal were 1.6 decades off, too high in 12, which passes (rev-vdW-DF2 was 1.0 decades off, too high in 10, and passes). The 43 full layers' densities were 27% off, which misses. On metals the outcome was right for 42 of 43 molecules that react on heating, and 18 of 27 that leave whole, which misses. Another 5 of its slowest cases hadn't ended. No rate was checked for a precursor of Mo, Ru or Hf, on a native oxide, or for any precursor on a layer.", "In r²SCAN+rVV10, 39 bound states moved by 0.02 eV on average (1% of the binding), and by 0.2 eV at most. The tops of 34 fastest reactions moved by 0.11 eV (11% of the barrier): four were lower by 0.1 to 0.5 eV, and three were higher, the worst by 0.8 and 1.2 eV. Once a slower reaction's top fell by 0.5 eV, which made it the fastest. Both searches share their potentials and their rules for sites, so they can miss the same path.", "Outside the rates, energies are electronic ones, extrapolated to no smearing, with no zero-point, thermal or entropy terms and no spin–orbit coupling. They hold for this slab and coverage, and the slab's size wasn't varied for this case.", "The face is one ideal slab, without steps, defects or impurities other than any that its description names, and it carries one such molecule in each cell.", "These are calculated steps on ideal slabs, and no forecast of whether or where a film grows, even where the methods agree. A rule that we built on such steps called 22 of 50 published cases of selective deposition rightly (44%), where always saying “no selectivity” gets 25."], "binding": {"value": {"quantity": "adsorption energy, which is negative where it binds. With its sign turned it's the barrier to desorption, if none lies in the way of adsorption", "eV": {"r²SCAN+rVV10": -3.14, "optB88-vdW": -2.46, "rev-vdW-DF2": -2.73, "RPBE": -0.21}, "agreement": "The slab's 3 methods with dispersion agree on the sign, and span 0.68 eV, or 22% of r²SCAN+rVV10's value. RPBE, without dispersion, has the same sign as r²SCAN+rVV10."}, "relaxed_poses_above_the_lowest_in_r²SCAN+rVV10_eV": "0.00, 0.04, 0.13, 0.28, 0.96, 0.97. These are the relaxations' own energies, before any search for a lower magnetic state.", "held_by": "3 bonds between its N and the face's Ru and 6 bonds between its C and the face's Ru", "shortest_distances_Å": {"its N to the face's Ru": 2.11, "its C to the face's Ru": 2.19}, "its_most_stretched_bond": "N–N, by 10%", "states": {"the surface alone": {"bonded_neighbours_Å": {"Ru51": "9 Ru at 2.57 to 2.70", "Ru63": "9 Ru at 2.57 to 2.70"}, "bader_charges_e": {"Ru51": -0.06, "Ru63": -0.06}, "work_function_eV": 5.15, "d_band_centres_from_the_fermi_level_eV": {"Ru51": -1.65, "Ru63": -1.65}, "dipole_e_Å": 0.02}, "the free molecule": {"bonded_neighbours_Å": {"N69": "H77 1.01, C68 1.36, N70 1.36", "N70": "N71 1.29, N69 1.36", "C72": "N71 1.38, C73 1.40, C68 1.41"}, "bader_charges_e": {"N69": -0.84, "N70": -0.05, "C72": 0.41}, "homo_lumo_gap_eV": {"r²SCAN+rVV10": 4.18}}, "the bound molecule": {"bonded_neighbours_Å": {"Ru51": "N70 2.11, 9 Ru at 2.57 to 2.78", "Ru63": "C72 2.19, C68 2.35, 9 Ru at 2.52 to 2.78", "N69": "H77 1.02, C68 1.42, N70 1.50, Ru52 2.27", "N70": "N71 1.37, N69 1.50, Ru51 2.11", "C72": "N71 1.38, C68 1.42, C73 1.46, Ru63 2.19"}, "bader_charges_e": {"Ru51": 0.18, "Ru63": 0.1, "N69": -0.81, "N70": -0.24, "C72": 0.32, "sum over the atoms from the gas": -0.93}, "work_function_eV": 3.94, "dipole_e_Å": 0.67}}, "vibrations": {"method": "r²SCAN+rVV10, harmonic, with imaginary wavenumbers written as negative", "moving_atoms": "C6H5N3", "zero_point_energy_less_the_reactants_eV": -0.11, "wavenumbers_per_cm": [3448, 3137, 3125, 3115, 3074, 1467, 1405, 1393, 1378, 1337, 1271, 1229, 1187, 1150, 1141, 1007, 977, 939, 909, 894, 885, 845, 816, 781, 757, 684, 639, 607, 576, 541, 501, 492, 480, 424, 383, 368, 292, 283, 277, 145, 138, 97]}, "positions_Å": "Ru51 9.48 5.46 12.30; Ru52 8.12 7.77 12.35; Ru58 5.35 3.14 12.38; Ru59 3.98 5.48 12.36; Ru62 8.15 3.11 12.40; Ru63 6.70 5.44 12.20; Ru64 5.39 7.78 12.35; C65 4.27 4.89 14.51; C66 4.26 6.31 14.50; C67 5.47 7.15 14.46; C68 6.67 6.35 14.37; N69 8.03 6.78 14.38; N70 8.85 5.53 14.31; N71 7.98 4.49 14.19; C72 6.68 4.93 14.33; C73 5.49 4.08 14.39; H74 3.38 4.39 14.88; H75 3.36 6.81 14.84; H76 5.48 8.06 15.05; H77 8.33 7.34 15.17; H78 5.56 3.20 15.02"}, "reactions": [{"sort": "scission of its N–N bond", "equation": "benzotriazole → C₆H₅N₃*, with its ring open", "reacting_bonds": {"where_the_path's_search_began": "with the molecule's N brought to a Ru atom bonded to nine Ru, and its N to a Ru atom bonded to nine Ru", "bonds_to_break": ["N70–N69"], "pairs_that_the_search_drew_together": ["N70–Ru51", "N69–Ru52"]}, "outcome": "One saddle was found on the path. The product has a lower form, which a learned potential found and DFT relaxed, and the way to it wasn't calculated. The reaction energy is that form's.", "values": [{"quantity": "barrier, from the bound molecule to the highest saddle", "eV": {"r²SCAN+rVV10": 0.22, "optB88-vdW": 0.12, "rev-vdW-DF2": 0.16, "RPBE": 0.16}, "agreement": "The slab's 3 methods with dispersion span 0.10 eV, or 45% of r²SCAN+rVV10's value."}, {"quantity": "energy of the highest saddle, from the reactants apart", "eV": {"r²SCAN+rVV10": -2.93, "optB88-vdW": -2.34, "rev-vdW-DF2": -2.57, "RPBE": -0.05}, "agreement": "The slab's 3 methods with dispersion agree on the sign, and span 0.59 eV, or 20% of r²SCAN+rVV10's value. RPBE, without dispersion, has the same sign as r²SCAN+rVV10."}, {"quantity": "reaction energy with all the products on the surface, from the reactants apart", "eV": {"r²SCAN+rVV10": -4.64, "optB88-vdW": -3.76, "rev-vdW-DF2": -4.07, "RPBE": -1.43}, "agreement": "The slab's 3 methods with dispersion agree on the sign, and span 0.88 eV, or 19% of r²SCAN+rVV10's value. RPBE, without dispersion, has the same sign as r²SCAN+rVV10."}], "states": [{"state": "the path's start", "is": "a minimum", "energy_eV": -3.14, "lengths_Å": {"N70–N69": 1.5, "N70–Ru51": 2.11, "N69–Ru52": 2.26}, "bonded_neighbours_Å": {"Ru51": "N70 2.11, 9 Ru at 2.57 to 2.78", "Ru52": "N69 2.26, 9 Ru at 2.59 to 2.75", "N69": "H77 1.02, C68 1.42, N70 1.50, Ru52 2.26", "N70": "N71 1.37, N69 1.50, Ru51 2.11"}, "bader_charges_e": {"Ru51": 0.18, "Ru52": 0.09, "N69": -0.81, "N70": -0.24, "sum over the atoms from the gas": -0.93}, "work_function_eV": 3.94, "dipole_e_Å": 0.67, "other_bonds_since_the_reactants": "Ru58–C73, Ru59–C65, Ru59–C66, Ru62–N71, Ru63–C68, Ru63–C72 and Ru64–C67 formed"}, {"state": "the saddle", "is": "a saddle", "energy_eV": -2.93, "lengths_Å": {"N70–N69": 1.95, "N70–Ru51": 2.05, "N69–Ru52": 2.09}, "imaginary_wavenumber_per_cm": 289, "bonded_neighbours_Å": {"Ru51": "N70 2.05, 9 Ru at 2.58 to 2.77", "Ru52": "N69 2.09, 9 Ru at 2.62 to 2.74", "N69": "H77 1.02, C68 1.40, Ru52 2.09", "N70": "N71 1.30, Ru51 2.05"}, "bader_charges_e": {"Ru51": 0.2, "Ru52": 0.16, "N69": -0.96, "N70": -0.25, "sum over the atoms from the gas": -1.04}, "work_function_eV": 4.04, "dipole_e_Å": 0.62, "other_bonds_since_the_reactants": "Ru58–C73, Ru59–C65, Ru59–C66, Ru62–N71, Ru63–C68, Ru63–C72 and Ru64–C67 formed"}, {"state": "the path's end", "is": "a minimum", "energy_eV": -3.34, "lengths_Å": {"N70–N69": 2.72, "N70–Ru51": 1.89, "N69–Ru52": 2.12}, "bonded_neighbours_Å": {"Ru51": "N70 1.89, 9 Ru at 2.63 to 2.78", "Ru52": "N69 2.12, 9 Ru at 2.60 to 2.74", "N69": "H77 1.02, C68 1.36, Ru52 2.12", "N70": "N71 1.29, Ru51 1.89"}, "bader_charges_e": {"Ru51": 0.27, "Ru52": 0.19, "N69": -1.07, "N70": -0.33, "sum over the atoms from the gas": -1.16}, "work_function_eV": 4.31, "dipole_e_Å": 0.47, "other_bonds_since_the_reactants": "Ru59–C65, Ru62–N71, Ru63–N71, Ru63–C72, Ru63–C73 and Ru64–C67 formed"}, {"state": "the settled product", "bonded_neighbours_Å": {"Ru51": "N70 1.98, N69 2.13, 9 Ru at 2.58 to 2.87", "Ru52": "N69 2.16, 9 Ru at 2.58 to 2.74", "N69": "H77 1.02, C68 1.43, Ru51 2.13, Ru52 2.16", "N70": "N71 1.37, Ru51 1.98, Ru50 2.02, Ru62 2.08"}, "bader_charges_e": {"Ru51": 0.39, "Ru52": 0.14, "N69": -1.08, "N70": -0.64}, "work_function_eV": 4.1, "dipole_e_Å": 0.58}], "vibrations_at_its_top": {"method": "r²SCAN+rVV10, harmonic, with imaginary wavenumbers written as negative", "moving_atoms": "C6H5N3", "zero_point_energy_less_the_reactants_eV": -0.18, "wavenumbers_per_cm": [3487, 3143, 3126, 3116, 3067, 1437, 1396, 1376, 1350, 1334, 1227, 1204, 1148, 1146, 1107, 1082, 1011, 936, 914, 846, 813, 777, 761, 743, 653, 623, 600, 545, 537, 497, 484, 460, 438, 410, 354, 325, 301, 281, 156, 137, 93, -290]}, "positions_Å": {"the saddle": "Ru51 -1.30 5.46 12.32; Ru52 -2.67 7.78 12.38; Ru58 -5.43 3.14 12.39; Ru59 -6.81 5.47 12.36; Ru62 -2.66 3.10 12.39; Ru63 -4.07 5.44 12.20; Ru64 -5.40 7.78 12.34; C65 -6.49 4.91 14.52; C66 -6.54 6.33 14.50; C67 -5.35 7.18 14.45; C68 -4.10 6.46 14.36; N69 -2.83 7.06 14.33; N70 -1.82 5.40 14.30; N71 -2.78 4.53 14.15; C72 -4.07 5.03 14.33; C73 -5.24 4.16 14.39; H74 -7.36 4.37 14.89; H75 -7.46 6.80 14.84; H76 -5.37 8.11 15.01; H77 -2.51 7.54 15.16; H78 -5.15 3.26 15.00", "the settled product": "Ru50 0.06 3.08 12.41; Ru51 -1.35 5.58 12.47; Ru52 -2.66 7.80 12.36; Ru58 -5.40 3.10 12.40; Ru59 -6.76 5.46 12.35; Ru62 -2.72 3.06 12.29; Ru63 -4.07 5.48 12.24; Ru64 -5.40 7.82 12.31; C65 -6.02 4.15 14.60; C66 -6.11 5.57 14.47; C67 -4.88 6.32 14.25; C68 -3.57 5.70 14.28; N69 -2.41 6.51 14.07; N70 -1.34 3.93 13.58; N71 -2.38 3.46 14.34; C72 -3.53 4.25 14.34; C73 -4.77 3.49 14.53; H74 -6.88 3.61 14.97; H75 -6.94 6.08 14.95; H76 -4.90 7.40 14.45; H77 -1.88 6.76 14.90; H78 -4.66 2.50 14.97"}}, {"sort": "scission of its N–H bond", "equation": "benzotriazole → C₆H₄N₃* + H*, by N–H scission", "reacting_bonds": {"where_the_path's_search_began": "over one Ru atom", "bonds_to_break": ["N69–H77"], "pairs_that_the_search_drew_together": ["H77–Ru57", "N69–Ru57"]}, "outcome": "One saddle was found on the path. The product has a lower form, which a learned potential found and DFT relaxed, and the way to it wasn't calculated. The reaction energy is that form's.", "values": [{"quantity": "barrier, from the bound molecule to the highest saddle", "eV": {"r²SCAN+rVV10": 0.69, "optB88-vdW": 0.75, "rev-vdW-DF2": 0.71, "RPBE": 0.66}, "agreement": "The slab's 3 methods with dispersion span 0.06 eV, or 9% of r²SCAN+rVV10's value."}, {"quantity": "energy of the highest saddle, from the reactants apart", "eV": {"r²SCAN+rVV10": -2.46, "optB88-vdW": -1.71, "rev-vdW-DF2": -2.02, "RPBE": 0.45}, "agreement": "The slab's 3 methods with dispersion agree on the sign, and span 0.75 eV, or 30% of r²SCAN+rVV10's value. RPBE, without dispersion, has the opposite sign to r²SCAN+rVV10."}, {"quantity": "reaction energy with all the products on the surface, from the reactants apart", "eV": {"r²SCAN+rVV10": -3.74, "optB88-vdW": -2.97, "rev-vdW-DF2": -3.25, "RPBE": -0.72}, "agreement": "The slab's 3 methods with dispersion agree on the sign, and span 0.77 eV, or 21% of r²SCAN+rVV10's value. RPBE, without dispersion, has the same sign as r²SCAN+rVV10."}], "states": [{"state": "the saddle", "is": "a saddle", "energy_eV": -2.46, "lengths_Å": {"N69–H77": 1.41, "H77–Ru57": 3.66, "N69–Ru57": 3.2}, "imaginary_wavenumber_per_cm": 1298, "bonded_neighbours_Å": {"Ru57": "C72 2.15, N71 2.44, 9 Ru at 2.51 to 2.77", "N69": "C68 1.37, N70 1.40", "H77": "Ru56 1.81"}, "bader_charges_e": {"Ru57": 0.12, "N69": -0.69, "H77": 0.13, "sum over the atoms from the gas": -0.92}, "work_function_eV": 4.3, "dipole_e_Å": 0.47, "other_bonds_since_the_reactants": "Ru53–C66, Ru53–C67, Ru56–H77, Ru57–N71, Ru57–C72, Ru58–C65, Ru58–C73, Ru60–N70 and 1 more formed"}, {"state": "the settled product", "bonded_neighbours_Å": {"Ru57": "C72 2.26, C68 2.42, 9 Ru at 2.50 to 2.77", "N69": "C68 1.37, N70 1.38, Ru56 2.26", "H77": "Ru55 1.89, Ru50 1.90, Ru51 1.91"}, "bader_charges_e": {"Ru57": 0.12, "N69": -0.7, "H77": -0.29}, "work_function_eV": 4.49, "dipole_e_Å": 0.36}]}, {"sort": "scission of one of its C–H bonds", "equation": "benzotriazole → C₆H₄N₃* + H*, by C–H scission", "reacting_bonds": {"where_the_path's_search_began": "at a C bonded to two C and one H, over one Ru atom", "bonds_to_break": ["C73–H78"], "pairs_that_the_search_drew_together": ["H78–Ru58", "C73–Ru58"]}, "outcome": "One saddle was found on the path.", "values": [{"quantity": "barrier, from the bound molecule to the highest saddle", "eV": {"r²SCAN+rVV10": 0.91, "optB88-vdW": 0.87, "rev-vdW-DF2": 0.93, "RPBE": 0.61}, "agreement": "The slab's 3 methods with dispersion span 0.06 eV, or 7% of r²SCAN+rVV10's value."}, {"quantity": "energy of the highest saddle, from the reactants apart", "eV": {"r²SCAN+rVV10": -2.23, "optB88-vdW": -1.58, "rev-vdW-DF2": -1.79, "RPBE": 0.4}, "agreement": "The slab's 3 methods with dispersion agree on the sign, and span 0.65 eV, or 29% of r²SCAN+rVV10's value. RPBE, without dispersion, has the opposite sign to r²SCAN+rVV10."}, {"quantity": "reaction energy with all the products on the surface, from the reactants apart", "eV": {"r²SCAN+rVV10": -2.91, "optB88-vdW": -2.22, "rev-vdW-DF2": -2.43, "RPBE": -0.26}, "agreement": "The slab's 3 methods with dispersion agree on the sign, and span 0.69 eV, or 24% of r²SCAN+rVV10's value. RPBE, without dispersion, has the same sign as r²SCAN+rVV10."}], "states": [{"state": "the saddle", "is": "a saddle", "energy_eV": -2.23, "lengths_Å": {"C73–H78": 1.55, "H78–Ru58": 1.67, "C73–Ru58": 2.05}, "imaginary_wavenumber_per_cm": 885, "bonded_neighbours_Å": {"Ru58": "H78 1.67, C73 2.05, 9 Ru at 2.67 to 2.79", "C73": "C72 1.44, C65 1.44, Ru58 2.05, Ru59 2.45, Ru63 2.46", "H78": "Ru58 1.67"}, "bader_charges_e": {"Ru58": 0.08, "C73": -0.19, "H78": -0.03, "sum over the atoms from the gas": -0.63}, "work_function_eV": 3.83, "dipole_e_Å": 0.74, "other_bonds_since_the_reactants": "Ru51–N70, Ru59–C65, Ru59–C73, Ru62–N71, Ru63–C72 and Ru63–C73 formed"}, {"state": "the path's end", "is": "a minimum", "energy_eV": -2.91, "lengths_Å": {"C73–H78": 2.89, "H78–Ru58": 1.82, "C73–Ru58": 2.05}, "bonded_neighbours_Å": {"Ru58": "H78 1.82, C73 2.05, 9 Ru at 2.63 to 2.79", "C73": "C72 1.43, C65 1.44, Ru58 2.05, Ru59 2.43, Ru63 2.44", "H78": "Ru58 1.82, Ru53 1.91, Ru57 1.92"}, "bader_charges_e": {"Ru58": 0.2, "C73": -0.22, "H78": -0.26, "sum over the atoms from the gas": -0.92}, "work_function_eV": 3.88, "dipole_e_Å": 0.71, "other_bonds_since_the_reactants": "Ru51–N70, Ru53–H78, Ru57–H78, Ru59–C65, Ru59–C73, Ru62–N71, Ru63–N71, Ru63–C72 and 1 more formed"}]}], "rates": {"about": "Rates are by transition-state theory, from each named method's energies on r²SCAN+rVV10's structures, with a value for each temperature. The spread is the range of the methods' logarithms. rev-vdW-DF2 and optB88-vdW are close kin, so their agreement shows little. Gases are ideal, with their translation, rigid rotation, symmetry number and spin. Calculated vibrations are r²SCAN+rVV10's harmonic ones, of the whole molecule and of the surface's light atoms that it engages. A small imaginary one counts as real, and any under 50 cm⁻¹ is raised to that. Estimated vibrations come from a rule of ours, which turns a gas's rigid motions into soft vibrations and is fitted to calculated ones, so their prefactors are only typical ones. On 919 calculated states, most of them outside that fit, it misses the free energy's thermal part by 12% on average (about 13-fold in a rate at 280 °C), and by far more with bulky ligands, so it's shifted to match a like calculated state where there is one. Every site is taken to cover 0.2 nm², to match the calculated one, to ignore its neighbours and to trap each molecule that strikes it while it's empty. Desorption follows from that by detailed balance. “At once” marks a constant over kT/h, about 10¹³ s⁻¹, where this theory fails and no spread is given. A reaction's rate is how fast an unreacted site is converted for good, if that were its only reaction. A product can fall back until its by-product leaves, or until a further step uses it up, which is assumed to take a second. Only the time that a site spends unreacted is counted, so a rate can exceed that step's. An H atom that splits off an arriving molecule on a metal is assumed not to return. The rate includes the wait for a molecule, so it can't exceed the collisions, and methods that all reach that limit may still differ on the barrier. Tunnelling, other conformers and a weakly bound molecule's free gliding are left out, so the spread isn't the whole error. These are single steps on an ideal face, and not rates of growth.", "celsius": [150, 250, 350, 450], "gas_pressure_Pa": 10, "log10_collisions_with_a_site_per_second": [4.4, 4.3, 4.3, 4.3], "the_whole_molecule": {"vibrations": "calculated", "entropy_of_adsorption_J_per_mol_K_at_250_C_and_1_bar": -216, "desorption": {"log10_prefactor_per_second_at_250_C": 19.4, "arrhenius_activation_energy_eV_at_250_C": {"r²SCAN+rVV10": 3.18, "rev-vdW-DF2": 2.76, "optB88-vdW": 2.49}, "log10_rate_constant_per_second": {"r²SCAN+rVV10": [-18.5, -11.2, -6.3, -2.8], "rev-vdW-DF2": [-13.5, -7.2, -3.0, 0.1], "optB88-vdW": [-10.3, -4.6, -0.8, 2.0], "spread": [8.2, 6.6, 5.5, 4.8]}}, "log10_share_of_sites_taken_if_it_did_not_react": {"r²SCAN+rVV10": [0.0, 0.0, 0.0, 0.0], "rev-vdW-DF2": [0.0, 0.0, 0.0, 0.0], "optB88-vdW": [0.0, 0.0, 0.0, 0.0], "spread": [0.0, 0.0, 0.0, 0.0]}}, "reactions": [{"equation": "benzotriazole → C₆H₅N₃*, with its ring open", "vibrations": "calculated", "over_its_transition_state_from_the_bound_molecule": {"log10_prefactor_per_second_at_250_C": 13.4, "arrhenius_activation_energy_eV_at_250_C": {"r²SCAN+rVV10": 0.18, "rev-vdW-DF2": 0.12, "optB88-vdW": 0.09}, "log10_rate_constant_per_second": {"r²SCAN+rVV10": [11.2, 11.6, 11.9, 12.1], "rev-vdW-DF2": [11.9, 12.2, 12.4, 12.5], "optB88-vdW": [12.3, 12.5, 12.6, 12.7], "spread": [1.1, 0.9, 0.7, 0.6]}}, "log10_reverse_rate_constant_per_second": {"r²SCAN+rVV10": [-6.8, -2.9, -0.3, 1.7], "rev-vdW-DF2": [-4.2, -0.8, 1.5, 3.2], "optB88-vdW": [-3.3, -0.1, 2.1, 3.7], "spread": [3.5, 2.8, 2.4, 2.0]}, "log10_chance_that_a_colliding_molecule_reacts_before_it_leaves": {"r²SCAN+rVV10": [0.0, 0.0, 0.0, 0.0], "rev-vdW-DF2": [0.0, 0.0, 0.0, 0.0], "optB88-vdW": [0.0, 0.0, 0.0, 0.0], "spread": [0.0, 0.0, 0.0, 0.0]}, "log10_rate_per_site_per_second_if_it_were_the_only_reaction": {"r²SCAN+rVV10": [4.4, 4.3, 4.3, 4.3], "rev-vdW-DF2": [4.4, 4.3, 4.3, 4.3], "optB88-vdW": [4.4, 4.3, 4.3, 4.3], "spread": [0.0, 0.0, 0.0, 0.0]}}, {"equation": "benzotriazole → C₆H₄N₃* + H*, by N–H scission", "vibrations": "calculated and estimated", "over_its_transition_state_from_the_bound_molecule": {"log10_prefactor_per_second_at_250_C": 13.4, "log10_rate_constant_per_second": {"r²SCAN+rVV10": [6.2, 7.6, 8.5, 9.2], "rev-vdW-DF2": [6.0, 7.4, 8.3, 9.0], "optB88-vdW": [5.5, 7.0, 8.0, 8.8], "spread": [0.7, 0.6, 0.5, 0.4]}}, "log10_rate_per_site_per_second_if_it_were_the_only_reaction": {"r²SCAN+rVV10": [4.4, 4.3, 4.3, 4.3], "rev-vdW-DF2": [4.4, 4.3, 4.3, 4.3], "optB88-vdW": [4.3, 4.3, 4.3, 4.3], "spread": [0.1, 0.0, 0.0, 0.0]}}, {"equation": "benzotriazole → C₆H₄N₃* + H*, by C–H scission", "note": "By r²SCAN+rVV10 at 150 °C its H could return within a second, so its rate holds only if that H is carried off.", "vibrations": "calculated and estimated", "over_its_transition_state_from_the_bound_molecule": {"log10_prefactor_per_second_at_250_C": 13.4, "log10_rate_constant_per_second": {"r²SCAN+rVV10": [3.5, 5.4, 6.7, 7.6], "rev-vdW-DF2": [3.3, 5.2, 6.5, 7.5], "optB88-vdW": [4.0, 5.8, 7.0, 7.9], "spread": [0.7, 0.6, 0.5, 0.4]}}, "log10_rate_per_site_per_second_if_it_were_the_only_reaction": {"r²SCAN+rVV10": [3.5, 4.3, 4.3, 4.3], "rev-vdW-DF2": [3.2, 4.3, 4.3, 4.3], "optB88-vdW": [3.8, 4.3, 4.3, 4.3], "spread": [0.6, 0.0, 0.0, 0.0]}}]}, "run_times": ["placing of the adsorbate's starts, by geometry alone: 3 s on 4 vCPUs (Intel Xeon).", "relaxations with a learned potential, and not DFT, 2 runs (78 atoms): 3 to 23 s each on one shared H100.", "anneals by molecular dynamics, and relaxations with a learned potential, and not DFT, 4 runs (78 atoms): 28 to 79 s each on one shared H100.", "search for poses with the learned potential PET-MAD-S 1.6.0 and D3 (78 atoms): 935 s on 16 vCPUs (AMD EPYC).", "r²SCAN+rVV10 relaxation, with the learned potential PET-MAD choosing the steps, 10 runs (64 to 78 atoms): 88 to 504 s each on 16 vCPUs (AMD EPYC, Intel Xeon).", "r²SCAN+rVV10 single point, with a search for lower electronic states, 14 runs (64 to 78 atoms): 615 to 1,337 s each on 16 vCPUs (AMD EPYC).", "r²SCAN+rVV10 relaxation of a molecule in the DFT code, with the learned potential PET-MAD choosing the steps (14 atoms): 21 s on 8 vCPUs (AMD EPYC).", "r²SCAN+rVV10 single point of a molecule in the DFT code, with a search for lower electronic states (14 atoms): 35 s on 8 vCPUs (AMD EPYC).", "search for the step's paths with the learned potential PET-MAD and D3(BJ), 3 runs (78 atoms): 921 to 1,508 s each on 16 vCPUs (AMD EPYC).", "r²SCAN+rVV10 search for saddles and their ends in the DFT code, with the learned potential PET-MAD choosing the steps, 3 runs (78 atoms): 2,120 to 5,318 s each on 16 vCPUs (AMD EPYC).", "rev-vdW-DF2 single point, with a search for lower electronic states, 4 runs (64 to 78 atoms): 237 to 468 s each on 16 vCPUs (AMD EPYC).", "optB88-vdW single point, with a search for lower electronic states, 4 runs (64 to 78 atoms): 221 to 426 s each on 16 vCPUs (AMD EPYC).", "RPBE single point, with a search for lower electronic states, 4 runs (64 to 78 atoms): 198 to 410 s each on 16 vCPUs (AMD EPYC).", "rev-vdW-DF2 single point of a molecule in the DFT code, with a search for lower electronic states (14 atoms): 18 s on 8 vCPUs (AMD EPYC).", "optB88-vdW single point of a molecule in the DFT code, with a search for lower electronic states (14 atoms): 21 s on 8 vCPUs (AMD EPYC).", "RPBE single point of a molecule in the DFT code, with a search for lower electronic states (14 atoms): 9 s on 8 vCPUs (AMD EPYC).", "rev-vdW-DF2 single points on 3 structures in the DFT code, with a search for lower electronic states, 3 runs (78 atoms): 1,154 to 1,695 s each on 16 vCPUs (AMD EPYC).", "optB88-vdW single points on 3 structures in the DFT code, with a search for lower electronic states, 3 runs (78 atoms): 1,072 to 1,293 s each on 16 vCPUs (AMD EPYC).", "RPBE single points on 3 structures in the DFT code, with a search for lower electronic states, 3 runs (78 atoms): 1,258 to 1,488 s each on 16 vCPUs (AMD EPYC, Intel Xeon).", "r²SCAN+rVV10 force constants by finite differences in the DFT code, 3 runs (78 atoms): 4,676 to 4,956 s each on 16 vCPUs (AMD EPYC, Intel Xeon).", "r²SCAN+rVV10 force constants by finite differences in the DFT code (14 atoms): 409 s on 8 vCPUs (AMD EPYC)."]}